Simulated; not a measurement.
{"formula": "Mg2Ag5In", "space_group": "Pbam", "property": "relaxed structure and formation energy", "method": {"name": "r²SCAN", "program": "dft", "known_error": "On alloys and other crystals with few anions or none in our tests, it missed measured formation enthalpies by 0.05 eV per atom and volumes by 1.5% on average. Its competing phases and elements may have used any of our builds. Put on one zero, their energies agreed within 0.13 meV per atom in nine of ten, but about one magnetic run in fifty ended in another state."}, "notes": ["A learned potential took the relaxation's first steps, and DFT finished it. No distortion of lower symmetry was looked for, except any that an order of spins or orbitals brings, so the crystal may be unstable against one.", "The hull is built from a list of measured and predicted phases of these elements, in the same method. Most of those were relaxed by a learned potential and then loosely by DFT, which in a few left the potential's cell as it was.", "In our tests the cohesive energies of 22 transition metals missed by 0.4 eV per atom on average, and a compound carries its elements' errors in proportion.", "The states at the Fermi level are averaged over about 0.1 eV.", "A label such as Ag1 counts that element's sites, in the structure's order.", "The formation energy is relative to hcp Mg, fcc Ag and tetragonal In.", "Our list of phases has no other structure of this formula, so none was compared."], "values": {"formation_energy_eV_per_atom": -0.133, "energy_above_hull_meV_per_atom": 12, "cohesive_energy_eV_per_atom": 2.65, "band_gap_eV": 0.0, "states_at_fermi_level_per_eV_per_atom": 0.26, "unenhanced_sommerfeld_coefficient_mJ_per_K2_per_mol_of_atoms": 0.6, "density_g_per_cm3": 8.03, "volume_Å3_per_atom": 18.16, "magnetic_order": "none", "dimensions_of_bonding": 3, "is_polar": false, "nearest_neighbours_Å": {"Mg–Ag": 2.83, "Ag–Ag": 2.9, "Ag–In": 2.9}, "neighbours": {"Mg": "10 Ag at 2.83 to 2.98 Å and 2 In at 3.12 Å [cuboctahedron]", "Ag1": "2 In at 2.90 Å, 6 Ag (2 at 2.91 and 4 at 3.04 Å) and 4 Mg at 2.92 Å [cuboctahedron]", "Ag2": "4 Mg at 2.83 to 2.98 Å, 2 In at 2.90 Å and 6 Ag (2 at 2.95, 2 at 3.03 and 2 at 3.04 Å) [cuboctahedron]", "Ag3": "7 Ag at 2.90 to 3.03 Å, 1 In at 2.91 Å and 4 Mg (2 at 2.94 and 2 at 2.95 Å) [cuboctahedron]", "In": "8 Ag (6 at 2.90 and 2 at 2.91 Å) and 4 Mg at 3.12 Å [cuboctahedron]"}, "shortest_distances_of_other_pairs_Å": {"Mg–Mg": 3.93}, "lowest_mixture_of_other_formulas": [{"formula": "Mg3Ag7In2", "space_group": "I4/mmm", "share_of_atoms": 0.75, "formation_energy_eV_per_atom": -0.15, "structure_is_from": "Alexandria"}, {"formula": "MgAg3", "space_group": "Cmcm", "share_of_atoms": 0.25, "formation_energy_eV_per_atom": -0.13, "structure_is_by_analogy": true}], "energy_above_that_mixture_meV_per_atom": 12}, "structure": {"cell": {"a": 5.799, "b": 11.596, "c": 4.322}, "sites": [["Mg", "4g", 0.2132, 0.1316, 0], ["Ag", "2b", 0, 0, 0.5], ["Ag", "4g", 0.2257, 0.3768, 0], ["Ag", "4h", 0.0388, 0.7501, 0.5], ["In", "2d", 0, 0.5, 0.5]], "relaxed_in": "r²SCAN", "before_relaxation": {"source": "a calculated one from the Alexandria database", "space_group": "Pbam", "cell": {"a": 5.937, "b": 11.59, "c": 4.357}, "sites": [["Mg", "4g", 0.2088, 0.1325, 0], ["Ag", "2b", 0, 0, 0.5], ["Ag", "4g", 0.2228, 0.3783, 0], ["Ag", "4h", 0.0427, 0.75, 0.5], ["In", "2d", 0, 0.5, 0.5]]}}, "notes_on_the_results": {"notes": ["The relaxed crystal is itself among the listed phases, one from Alexandria.", "No lower state came from starting with parallel spins."]}, "run_times": {"relaxation_and_ground_state": ["The learned potential PET-MAD, first guess at the structure, which DFT may not use (16 atoms): 14 s on 4 vCPUs (Intel Xeon).", "r²SCAN single point (16 atoms, 32 k-points, spin-polarised): 8 s on 16 vCPUs (AMD EPYC).", "r²SCAN single point, 4 runs (16 atoms): from 25 s (126 k-points, spin-polarised, light settings) to 84 s (288 k-points) on 4 vCPUs (Intel Xeon), summing to 3.0 min.", "r²SCAN relaxation (16 atoms, 140 k-points, 7 steps): 18 s on 16 vCPUs (AMD EPYC).", "r²SCAN relaxation (16 atoms, 288 k-points, 7 steps): 1.7 min on 4 vCPUs (Intel Xeon 6975P-C).", "r²SCAN single point with band energies (16 atoms, 168 k-points, bands at 156 k-points): 3 s on one H100 GPU.", "Together these used 27 vCPU-minutes and 3 s of an H100."]}}